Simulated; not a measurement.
{"formula": "Y2Co2Si", "space_group": "C2/c", "property": "electric field gradients and quadrupole couplings", "method": {"name": "r²SCAN", "program": "dft", "known_error": "In our tests on 74 crystals, none a known magnet or with a U, 83 quadrupole couplings lay typically 10% from the measured ones, but small ones can be far off, and in four salts with nearly degenerate d orbitals Fe's Mössbauer splittings were mostly 1.6 to 3 times too large."}, "notes": ["The gradients are for atoms at rest. Vzz is the tensor's principal value of largest size. A coupling is the size of eQVzz/h, for the isotope's tabulated quadrupole moment Q (Stone, IAEA, INDC(NDS)-0833, 2021).", "The gradients are those of the magnetic state, whose order, uneven filling of the orbitals or slight distortion can give a site a gradient or an asymmetry that the structure's symmetry forbids. Where it makes a site's atoms differ, the largest is given. An NQR line leaves out the hyperfine field of that order, which would split it.", "The remaining notes are on the crystal's structure and ground state.", "r²SCAN puts the magnetic metals Cr, Fe and Co too low in energy beside many of their compounds, so one that has been made can seem unstable, most of all where that element is among its competing phases.", "r²SCAN can give a metal moments that are too large, or that the real one lacks, and can choose the wrong order."], "caution": "Some of these results are doubtful; see the notes after them.", "values": {"sites": {"Y": {"Vzz_1e21_V_per_m2": 7.79, "asymmetry": 0.88}, "Co": {"Vzz_1e21_V_per_m2": -0.92, "asymmetry": 0.22, "Vzz_axis": "at 76° to its shortest bond (to Co)", "isotope": "59Co", "quadrupole_coupling_size_MHz": 9.36, "highest_NQR_line_MHz": 2.0}, "Si": {"Vzz_1e21_V_per_m2": -2.03, "asymmetry": 0.37}}}, "structure": {"cell": {"a": 8.992, "b": 5.416, "c": 7.482, "beta": 103.21}, "sites": [["Y", "8f", 0.1485, 0.1409, 0.1474], ["Co", "8f", 0.1387, 0.3607, 0.5025], ["Si", "4e", 0, 0.6171, 0.25]], "relaxed_in": "r²SCAN", "starting_structure": "a calculated one from the Alexandria database"}, "ground_state": {"method": "r²SCAN", "program": "dft", "energy_above_hull_meV_per_atom": 88, "magnetic_order": "antiferromagnetic"}, "notes_on_the_results": {"notes": ["By Löwdin's projections, Co's d orbitals hold 7.93 electrons, and dxy + dx²−y² − (dxz + dyz)/2 − dz² is −0.24, with z along the axis of Vzz. These counts move charge from anions to cations, so they compare only between sites with like neighbours, and to about 0.03 electron. A positive imbalance makes Vzz more positive, but uneven p orbitals, which aren't counted, often outweigh it.", "At Y and Si, a coarser mesh of k-points may change the gradient by up to a quarter, or by 0.04 × 10²¹ V/m² where it is small.", "Where the asymmetry is near 1, Vzz's sign and axis say little."]}, "run_times": {"this_property": ["r²SCAN single point with electric field gradients, 2 runs (10 atoms, spin-polarised): 3.1 min (1,152 k-points) and 5.4 min (2,304 k-points) on 16 vCPUs (AMD EPYC).", "r²SCAN single point (10 atoms, 576 k-points, spin-polarised): 1.9 min on 16 vCPUs (AMD EPYC).", "Together these used 2.8 vCPU-hours."]}}